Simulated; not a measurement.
{"material": "amorphous Al₂Hf₂O₇ on monolayer MoTe₂", "family": "amorphous insulators on monolayer channels", "design": {"channel": "MoTe2", "host": "Al", "guest": "Hf", "share": 0.5, "nitrogen": 0}, "what": "one cell of amorphous Al₂Hf₂O₇", "formula": "Al20Hf20O70", "method": "Quenched from the melt with the learned potential PET-MAD, which also gave the vibrations, and relaxed with its cell in r²SCAN (our DFT code). The gap with vibrations is from one snapshot, so its difference from the gap at rest is noisy. A gap is at Γ. It passes over one filled level for every 20 anions, and up to as many empty ones that are spread over fewer than ten atoms. The optical permittivity is from r²SCAN in VASP.", "check_against_measurements": {"summary": "This method failed its check, against 20 barriers for holes by photoemission on MoS₂ and WS₂ of one or more layers. A change of insulator was 1.31 eV off (root mean square), where 0.5 was allowed and predicting no change gives 1.28. The values were 1.0 eV off, and the worst, one each of TiO₂ and ZnO, 2.5 eV. Three changes of channel on silica were 0.95 eV off, against 0.57. Six conduction edges by internal photoemission were from 0.4 eV too low to 1.4 eV too high. These figures are from before hydrogen was tethered to the anions in the melt. The channel's gap, which the barrier for electrons subtracts, is unchecked, as are the density, the permittivity and the bonds.", "properties": {}}, "caveats": ["By our own rule, a cell is partly crystallised if its cations' strongest Bragg peak is over half a perfect crystal's. Glassy ones have 0.15 to 0.4 of it, and some lie between.", "The hybrid's gaps of these glasses can miss those of real films by about 2 eV either way. Silica's is 9.9 eV against a measured 8.9 (Afanas'ev and Stesmans, 2000)."], "quench_ps": 14.1, "partly_crystallised": false, "density_g_cm3": 6.519, "optical_permittivity_zz": 3.505, "gap_ev": {"r2scan": 4.576, "hse06": 5.682, "dielectric_dependent_pbe0": 6.777, "dielectric_dependent_pbe0_with_vibrations": 6.421}, "cations": {"Al": {"anions_around": 4.6, "median_bond_angstrom": 1.815}, "Hf": {"anions_around": 6.35, "median_bond_angstrom": 2.115}}, "largest_force_left_ev_angstrom": 0.037, "structure_from_learned_potential": {"lattice_angstrom": [[11.036, 0.0, 0.0], [0.0, 11.036, 0.0], [0.0, 0.0, 11.036]], "sites_fractional": [["O", 0.7897, 0.9467, 0.4984], ["Al", 0.3722, 0.7239, 0.5719], ["O", 0.2837, 0.335, 0.6188], ["O", 0.3366, 0.0186, 0.5302], ["Al", 0.2966, 0.623, 0.3281], ["O", 0.9451, 0.7298, 0.4092], ["Al", 0.583, 0.5621, 0.7126], ["O", 0.4333, 0.1219, 0.056], ["O", 0.0839, 0.3638, 0.706], ["Hf", 0.9941, 0.028, 0.1687], ["O", 0.9115, 0.0365, 0.7267], ["Hf", 0.6039, 0.2804, 0.703], ["O", 0.1834, 0.1286, 0.6639], ["Hf", 0.0822, 0.4741, 0.867], ["O", 0.6727, 0.5755, 0.8419], ["O", 0.9952, 0.4626, 0.0376], ["O", 0.8074, 0.8471, 0.8854], ["Hf", 0.6558, 0.6734, 0.2526], ["Al", 0.1458, 0.2095, 0.0468], ["O", 0.6423, 0.5259, 0.136], ["O", 0.1946, 0.1858, 0.3542], ["Al", 0.4669, 0.8825, 0.3595], ["Al", 0.6426, 0.6008, 0.9941], ["O", 0.2747, 0.8251, 0.0951], ["Hf", 0.4953, 0.4377, 0.2058], ["O", 0.7088, 0.1944, 0.3859], ["O", 0.7717, 0.0671, 0.9598], ["O", 0.0441, 0.6704, 0.8848], ["Al", 0.4082, 0.3718, 0.8994], ["Hf", 0.524, 0.0131, 0.5763], ["O", 0.126, 0.2824, 0.9061], ["O", 0.5321, 0.2435, 0.2188], ["Hf", 0.1329, 0.8335, 0.9605], ["O", 0.5908, 0.4076, 0.3654], ["O", 0.6141, 0.7487, 0.0745], ["Hf", 0.6271, 0.2075, 0.0495], ["O", 0.4406, 0.6431, 0.6976], ["Hf", 0.4257, 0.0728, 0.8875], ["O", 0.7643, 0.3105, 0.0771], ["Hf", 0.7262, 0.0139, 0.3166], ["O", 0.0108, 0.5247, 0.551], ["Al", 0.687, 0.483, 0.4637], ["Hf", 0.2903, 0.1876, 0.5064], ["O", 0.089, 0.8973, 0.2693], ["O", 0.6268, 0.4537, 0.6033], ["O", 0.4956, 0.2095, 0.55], ["O", 0.775, 0.3056, 0.7271], ["Hf", 0.3518, 0.1501, 0.2098], ["Hf", 0.1901, 0.4805, 0.5712], ["O", 0.4917, 0.6214, 0.2818], ["O", 0.3188, 0.483, 0.2494], ["O", 0.5308, 0.9248, 0.9531], ["O", 0.6495, 0.0517, 0.1539], ["Al", 0.345, 0.6086, 0.8277], ["O", 0.8363, 0.91, 0.1818], ["O", 0.1846, 0.0685, 0.1264], ["O", 0.1858, 0.5888, 0.7239], ["O", 0.4703, 0.6183, 0.9511], ["O", 0.3135, 0.595, 0.4891], ["O", 0.0037, 0.9692, 0.9866], ["O", 0.1293, 0.6315, 0.3061], ["O", 0.37, 0.9828, 0.2695], ["O", 0.3288, 0.7814, 0.3305], ["Al", 0.913, 0.3384, 0.116], ["O", 0.9056, 0.207, 0.5371], ["O", 0.2964, 0.7516, 0.8811], ["Al", 0.5538, 0.2465, 0.3868], ["Hf", 0.8327, 0.6711, 0.8109], ["Al", 0.0187, 0.747, 0.2645], ["O", 0.5738, 0.1938, 0.8662], ["O", 0.9181, 0.5019, 0.7823], ["O", 0.1396, 0.4155, 0.4029], ["O", 0.7201, 0.634, 0.4221], ["O", 0.3433, 0.2352, 0.8367], ["O", 0.0388, 0.742, 0.0998], ["Al", 0.8261, 0.0792, 0.6064], ["Hf", 0.9831, 0.5199, 0.3684], ["Al", 0.0993, 0.7297, 0.7103], ["Hf", 0.4302, 0.7857, 0.0069], ["O", 0.4828, 0.8299, 0.5157], ["O", 0.2607, 0.9931, 0.8888], ["O", 0.2799, 0.4741, 0.8926], ["O", 0.432, 0.9739, 0.7301], ["O", 0.9313, 0.3596, 0.2755], ["O", 0.9955, 0.2031, 0.0969], ["O", 0.7139, 0.6866, 0.6602], ["O", 0.233, 0.794, 0.6179], ["O", 0.4932, 0.365, 0.0331], ["Al", 0.2008, 0.2568, 0.7592], ["Al", 0.246, 0.8879, 0.239], ["Al", 0.8862, 0.9916, 0.8706], ["Hf", 0.244, 0.961, 0.7037], ["O", 0.6163, 0.8453, 0.2971], ["O", 0.6692, 0.0973, 0.6484], ["O", 0.8947, 0.1062, 0.3015], ["O", 0.832, 0.4142, 0.4661], ["O", 0.1, 0.8728, 0.782], ["O", 0.8962, 0.6138, 0.2265], ["Al", 0.943, 0.6154, 0.0714], ["Al", 0.862, 0.2497, 0.3832], ["O", 0.3829, 0.2806, 0.3619], ["O", 0.5506, 0.0318, 0.3965], ["Al", 0.2345, 0.3473, 0.2957], ["Hf", 0.9092, 0.376, 0.6381], ["Hf", 0.7103, 0.9157, 0.0374], ["Hf", 0.8214, 0.7655, 0.5308], ["O", 0.2435, 0.2929, 0.1432], ["O", 0.9436, 0.7377, 0.6639], ["O", 0.5022, 0.4203, 0.7805], ["O", 0.8091, 0.6363, 0.9956]]}, "structure_after_r2scan": {"lattice_angstrom": [[10.633, -0.107, -0.036], [-0.107, 11.096, 0.161], [-0.036, 0.161, 11.294]], "sites_fractional": [["O", 0.7933, 0.947, 0.5016], ["Al", 0.3739, 0.7247, 0.5767], ["O", 0.2823, 0.3332, 0.6177], ["O", 0.3259, 0.0195, 0.5327], ["Al", 0.3098, 0.6178, 0.3291], ["O", 0.9401, 0.7319, 0.402], ["Al", 0.5902, 0.5589, 0.7106], ["O", 0.4367, 0.1205, 0.0542], ["O", 0.0779, 0.3664, 0.7042], ["Hf", 0.9968, 0.0303, 0.167], ["O", 0.9166, 0.0397, 0.728], ["Hf", 0.6058, 0.2749, 0.7035], ["O", 0.1764, 0.1292, 0.6694], ["Hf", 0.0759, 0.474, 0.8634], ["O", 0.6693, 0.5797, 0.8447], ["O", 0.9979, 0.4655, 0.0382], ["O", 0.8041, 0.852, 0.8854], ["Hf", 0.6603, 0.6736, 0.2531], ["Al", 0.1437, 0.2169, 0.0431], ["O", 0.6441, 0.5284, 0.1395], ["O", 0.1662, 0.1931, 0.3649], ["Al", 0.4682, 0.8851, 0.3635], ["Al", 0.6423, 0.5995, 0.996], ["O", 0.2791, 0.828, 0.0951], ["Hf", 0.4941, 0.4324, 0.2014], ["O", 0.7134, 0.1932, 0.3798], ["O", 0.7737, 0.0713, 0.9608], ["O", 0.0407, 0.6705, 0.881], ["Al", 0.4116, 0.3698, 0.8952], ["Hf", 0.5217, 0.0159, 0.5754], ["O", 0.1176, 0.2846, 0.9026], ["O", 0.5342, 0.2435, 0.2154], ["Hf", 0.1309, 0.8365, 0.9586], ["O", 0.5811, 0.4021, 0.3676], ["O", 0.6169, 0.7499, 0.0786], ["Hf", 0.6306, 0.2062, 0.0479], ["O", 0.443, 0.6413, 0.7001], ["Hf", 0.4251, 0.0725, 0.889], ["O", 0.7631, 0.3189, 0.0798], ["Hf", 0.7296, 0.0145, 0.3178], ["O", 0.0092, 0.5331, 0.5476], ["Al", 0.6836, 0.4767, 0.4604], ["Hf", 0.2768, 0.1878, 0.5074], ["O", 0.0912, 0.8959, 0.2632], ["O", 0.649, 0.4502, 0.6081], ["O", 0.4948, 0.2084, 0.5483], ["O", 0.7825, 0.2939, 0.7349], ["Hf", 0.3514, 0.1483, 0.2029], ["Hf", 0.1917, 0.483, 0.5743], ["O", 0.4873, 0.6169, 0.2756], ["O", 0.3164, 0.4738, 0.2586], ["O", 0.5318, 0.9265, 0.9559], ["O", 0.6555, 0.0509, 0.1547], ["Al", 0.346, 0.6098, 0.8294], ["O", 0.841, 0.9056, 0.1845], ["O", 0.1861, 0.0753, 0.1181], ["O", 0.1852, 0.5884, 0.7255], ["O", 0.4697, 0.6161, 0.9566], ["O", 0.3193, 0.5991, 0.4913], ["O", 0.0033, 0.9711, 0.9868], ["O", 0.1325, 0.635, 0.3018], ["O", 0.3644, 0.985, 0.2744], ["O", 0.3367, 0.7782, 0.3314], ["Al", 0.9166, 0.3422, 0.12], ["O", 0.9086, 0.2103, 0.5368], ["O", 0.2967, 0.7502, 0.8825], ["Al", 0.552, 0.2381, 0.3838], ["Hf", 0.8325, 0.6769, 0.8109], ["Al", 0.0132, 0.7489, 0.2587], ["O", 0.5763, 0.1951, 0.8664], ["O", 0.9111, 0.5058, 0.7758], ["O", 0.1432, 0.4202, 0.4111], ["O", 0.7136, 0.6291, 0.4231], ["O", 0.339, 0.2346, 0.8389], ["O", 0.0396, 0.7414, 0.0973], ["Al", 0.8328, 0.0781, 0.6053], ["Hf", 0.9852, 0.5233, 0.3689], ["Al", 0.101, 0.7292, 0.7151], ["Hf", 0.4319, 0.7828, 0.0077], ["O", 0.484, 0.8348, 0.5194], ["O", 0.2568, 0.9893, 0.8885], ["O", 0.2809, 0.4712, 0.8885], ["O", 0.4331, 0.9842, 0.7315], ["O", 0.9441, 0.3606, 0.2741], ["O", 0.9906, 0.2054, 0.096], ["O", 0.71, 0.6836, 0.6581], ["O", 0.2349, 0.7952, 0.6248], ["O", 0.4942, 0.3642, 0.0295], ["Al", 0.1944, 0.2576, 0.7578], ["Al", 0.2507, 0.877, 0.2388], ["Al", 0.8861, 0.9973, 0.8694], ["Hf", 0.2394, 0.9634, 0.7044], ["O", 0.6189, 0.8432, 0.3035], ["O", 0.6723, 0.0968, 0.6474], ["O", 0.9029, 0.1048, 0.3024], ["O", 0.8334, 0.4104, 0.456], ["O", 0.0946, 0.8706, 0.7834], ["O", 0.8892, 0.6147, 0.2242], ["Al", 0.9438, 0.6135, 0.0726], ["Al", 0.8734, 0.2481, 0.3823], ["O", 0.3779, 0.2588, 0.3583], ["O", 0.5504, 0.0344, 0.397], ["Al", 0.2222, 0.3399, 0.2998], ["Hf", 0.8998, 0.3822, 0.6343], ["Hf", 0.7144, 0.9169, 0.0397], ["Hf", 0.8202, 0.7638, 0.5284], ["O", 0.2395, 0.2943, 0.1474], ["O", 0.9443, 0.7405, 0.6595], ["O", 0.507, 0.4168, 0.7753], ["O", 0.8102, 0.6379, 0.9925]]}, "run_times": ["r²SCAN and HSE06 on the channel in our DFT code, 2 runs (3 to 12 atoms): 17 to 235 s each on 16 vCPUs (AMD EPYC, Intel Xeon).", "melt, quench and vibrations of the glass with PET-MAD, 6 runs (110 atoms): 1,183 to 3,055 s each on 4 vCPUs (AMD EPYC, Intel Xeon).", "r²SCAN relaxation of the glass in our DFT code, 6 runs (110 atoms): 103 to 421 s each on 16 vCPUs (AMD EPYC, Intel Xeon).", "levels of the glass in our DFT code, once with HSE06 and twice with dielectric-dependent PBE0, 6 runs (110 atoms): 289 to 497 s each on 16 vCPUs (AMD EPYC).", "melt and quench of the film with PET-MAD, 16 runs (166 atoms): 999 to 2,696 s each on 4 vCPUs (AMD EPYC, Intel Xeon).", "relaxation of the sheet on the film with PET-MAD and D3, 16 runs (202 atoms): 389 to 1,817 s each on 4 vCPUs (AMD EPYC, Intel Xeon).", "r²SCAN+rVV10 relaxation of the stack in our DFT code, 16 runs (202 atoms): 135 to 577 s each on 16 vCPUs (AMD EPYC, Intel Xeon)."]}